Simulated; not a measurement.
{"material": "amorphous Si₁O₀.₈N₀.₈ on GaN", "family": "amorphous insulators on GaN and silicon carbide", "design": {"channel": "GaN", "host": "Si", "guest": "Si", "share": 0.3, "nitrogen": 0.5}, "what": "one periodic stack of amorphous Si₁O₀.₈N₀.₈ and GaN(0001), with two interfaces", "formula": "Ga120H18N164O45Si51", "method": "Quenched from the melt with the learned potential PET-MAD, and partly relaxed in r²SCAN with the channel's inner planes held. The barriers use this stack's line-up, HSE06 edges for the channel, and dielectric-dependent PBE0 edges for the vibrating glass. The channel is two mirrored halves, whose backs are capped with hydrogen and face each other across a gap.", "check_against_measurements": {"summary": "Barriers for holes were compared with 18 photoemission values from three groups, mostly of simple oxides on GaN. A change of insulator within one group's values was 0.63 eV off, against 1.03 eV for predicting no change, but among the metal oxides alone it was hardly better than predicting no change. Barriers for electrons failed the same check (1.6 eV off, no better than no change), and oxynitrides, the interface's own dipole and the other properties are unchecked.", "properties": {"barrier for holes": {"bar": "missed, with an error in a change of 0.63 eV, where 0.5 was allowed and predicting no change gives 1.03", "least_change_taken_as_resolved": "0.65 eV"}}, "failed": {"barrier for electrons": "an error in a change of 1.63 eV, against a bar of 0.50 and 1.60 for predicting no change"}}, "known_limit": "Against 12 measured cases on GaN and SiC, ten of this method's conduction edges were within about 0.8 eV, as often high as low. MgO's was about 3 eV too low, and that of an oxide of Al and Ti 1.5 eV too high. So a change in the barrier for electrons between insulators was no better than predicting none.", "caveats": ["By our own rule, a cell is partly crystallised if its cations' strongest Bragg peak is over half a perfect crystal's. Glassy ones have 0.15 to 0.4 of it, and some lie between.", "The hybrid's gaps of these glasses can miss those of real films by about 2 eV either way. Silica's is 9.9 eV against a measured 8.9 (Afanas'ev and Stesmans, 2000), and MgO's barriers on GaN are 2.3 eV for holes and 0.1 for electrons, against a measured 1.2 and 2.8 (Supardan and colleagues, 2019)."], "against_photoemission": "This very pair wasn't compared. In the check's SiO₂ on GaN, the barrier for holes is within 0.1 eV of the median of 2 series of measurements (whose values span 1.2 eV). In the check's Si₃N₄ on GaN, the barrier for holes is 0.53 eV above one group's measured value. Nitrogen moves the valence edge, and this design may miss by another amount.", "quench_ps": 13.8, "partly_crystallised": false, "strongest_bragg_peak_of_the_cations": 0.224, "barriers_ev": {"electrons": 3.544, "holes": -0.271}, "r2scan_gap_at_one_k_point_ev": 0.147, "largest_force_left_ev_angstrom": 0.079, "structure_from_learned_potential": {"lattice_angstrom": [[9.567, 5.524, 0.0], [-9.567, 5.524, 0.0], [0.0, 0.0, 47.364]], "sites_fractional": [["Ga", 0.0039, 0.5013, 0.5916], ["Ga", 0.1704, 0.8372, 0.5955], ["Ga", 0.0038, 0.0074, 0.5865], ["Ga", 0.177, 0.3537, 0.5959], ["Ga", 0.3459, 0.6737, 0.5892], ["Ga", 0.3425, 0.1738, 0.5924], ["Ga", 0.5029, 0.5004, 0.5877], ["Ga", 0.656, 0.8262, 0.5961], ["Ga", 0.5101, 0.0077, 0.5909], ["Ga", 0.6743, 0.3451, 0.5907], ["Ga", 0.8489, 0.6766, 0.5951], ["Ga", 0.8335, 0.1703, 0.5921], ["N", 0.174, 0.6724, 0.5806], ["N", 0.3367, 0.0023, 0.5794], ["N", 0.1728, 0.1788, 0.5826], ["N", 0.3356, 0.5012, 0.5763], ["N", 0.5105, 0.8447, 0.5771], ["N", 0.5031, 0.3347, 0.5764], ["N", 0.6759, 0.6723, 0.5817], ["N", 0.83, 0.9962, 0.5806], ["N", 0.6716, 0.1763, 0.5779], ["N", 0.8438, 0.5109, 0.5776], ["N", 0.0098, 0.8436, 0.5789], ["N", 0.0052, 0.3328, 0.5795], ["Ga", 0.1672, 0.6678, 0.538], ["Ga", 0.3334, 0.9995, 0.5379], ["Ga", 0.1695, 0.1706, 0.5377], ["Ga", 0.3324, 0.4991, 0.5362], ["Ga", 0.5021, 0.8352, 0.5366], ["Ga", 0.5007, 0.3328, 0.5362], ["Ga", 0.6695, 0.669, 0.5382], ["Ga", 0.8307, 0.9989, 0.5376], ["Ga", 0.667, 0.1681, 0.5371], ["Ga", 0.8345, 0.5013, 0.5372], ["Ga", 0.0011, 0.8325, 0.5373], ["Ga", 0.0011, 0.3333, 0.5379], ["N", 0.0, 0.5, 0.524], ["N", 0.1667, 0.8333, 0.524], ["N", 0.0, 0.0, 0.524], ["N", 0.1667, 0.3333, 0.524], ["N", 0.3333, 0.6667, 0.524], ["N", 0.3333, 0.1667, 0.524], ["N", 0.5, 0.5, 0.524], ["N", 0.6667, 0.8333, 0.524], ["N", 0.5, 0.0, 0.524], ["N", 0.6667, 0.3333, 0.524], ["N", 0.8333, 0.6667, 0.524], ["N", 0.8333, 0.1667, 0.524], ["Ga", 0.0, 0.5, 0.4827], ["Ga", 0.1667, 0.8333, 0.4827], ["Ga", 0.0, 0.0, 0.4827], ["Ga", 0.1667, 0.3333, 0.4827], ["Ga", 0.3333, 0.6667, 0.4827], ["Ga", 0.3333, 0.1667, 0.4827], ["Ga", 0.5, 0.5, 0.4827], ["Ga", 0.6667, 0.8333, 0.4827], ["Ga", 0.5, 0.0, 0.4827], ["Ga", 0.6667, 0.3333, 0.4827], ["Ga", 0.8333, 0.6667, 0.4827], ["Ga", 0.8333, 0.1667, 0.4827], ["N", 0.1667, 0.6667, 0.4692], ["N", 0.3333, 1.0, 0.4692], ["N", 0.1667, 0.1667, 0.4692], ["N", 0.3333, 0.5, 0.4692], ["N", 0.5, 0.8333, 0.4692], ["N", 0.5, 0.3333, 0.4692], ["N", 0.6667, 0.6667, 0.4692], ["N", 0.8333, 1.0, 0.4692], ["N", 0.6667, 0.1667, 0.4692], ["N", 0.8333, 0.5, 0.4692], ["N", 0.0, 0.8333, 0.4692], ["N", 1.0, 0.3333, 0.4692], ["Ga", 0.1667, 0.6667, 0.4279], ["Ga", 0.3333, 1.0, 0.4279], ["Ga", 0.1667, 0.1667, 0.4279], ["Ga", 0.3333, 0.5, 0.4279], ["Ga", 0.5, 0.8333, 0.4279], ["Ga", 0.5, 0.3333, 0.4279], ["Ga", 0.6667, 0.6667, 0.4279], ["Ga", 0.8333, 1.0, 0.4279], ["Ga", 0.6667, 0.1667, 0.4279], ["Ga", 0.8333, 0.5, 0.4279], ["Ga", 0.0, 0.8333, 0.4279], ["Ga", 1.0, 0.3333, 0.4279], ["N", 0.0, 0.5, 0.4144], ["N", 0.1667, 0.8333, 0.4144], ["N", 0.0, 0.0, 0.4144], ["N", 0.1667, 0.3333, 0.4144], ["N", 0.3333, 0.6667, 0.4144], ["N", 0.3333, 0.1667, 0.4144], ["N", 0.5, 0.5, 0.4144], ["N", 0.6667, 0.8333, 0.4144], ["N", 0.5, 0.0, 0.4144], ["N", 0.6667, 0.3333, 0.4144], ["N", 0.8333, 0.6667, 0.4144], ["N", 0.8333, 0.1667, 0.4144], ["Ga", 0.0, 0.5, 0.373], ["Ga", 0.1667, 0.8333, 0.373], ["Ga", 0.0, 0.0, 0.373], ["Ga", 0.1667, 0.3333, 0.373], ["Ga", 0.3333, 0.6667, 0.373], ["Ga", 0.3333, 0.1667, 0.373], ["Ga", 0.5, 0.5, 0.373], ["Ga", 0.6667, 0.8333, 0.373], ["Ga", 0.5, 0.0, 0.373], ["Ga", 0.6667, 0.3333, 0.373], ["Ga", 0.8333, 0.6667, 0.373], ["Ga", 0.8333, 0.1667, 0.373], ["N", 0.1667, 0.6667, 0.3595], ["N", 0.3333, 1.0, 0.3595], ["N", 0.1667, 0.1667, 0.3595], ["N", 0.3333, 0.5, 0.3595], ["N", 0.5, 0.8333, 0.3595], ["N", 0.5, 0.3333, 0.3595], ["N", 0.6667, 0.6667, 0.3595], ["N", 0.8333, 1.0, 0.3595], ["N", 0.6667, 0.1667, 0.3595], ["N", 0.8333, 0.5, 0.3595], ["N", 0.0, 0.8333, 0.3595], ["N", 1.0, 0.3333, 0.3595], ["H", 0.3333, 1.0, 0.338], ["H", 0.1667, 0.1667, 0.338], ["H", 0.3333, 0.5, 0.338], ["H", 0.5, 0.8333, 0.338], ["H", 0.6667, 0.6667, 0.338], ["H", 0.6667, 0.1667, 0.338], ["H", 0.8333, 0.5, 0.338], ["H", 0.0, 0.8333, 0.338], ["H", 1.0, 0.3333, 0.338], ["Ga", 0.003, 0.4932, 0.9953], ["Ga", 0.156, 0.8318, 0.0026], ["Ga", 0.0013, 0.987, 0.0016], ["Ga", 0.1648, 0.3264, 0.0029], ["Ga", 0.3449, 0.6659, 0.9985], ["Ga", 0.3301, 0.1557, 0.0024], ["Ga", 0.4897, 0.4886, 0.9992], ["Ga", 0.636, 0.807, 0.9962], ["Ga", 0.4995, 0.9968, 0.0007], ["Ga", 0.665, 0.3309, 0.0065], ["Ga", 0.821, 0.6684, 0.9956], ["Ga", 0.8331, 0.1577, 0.999], ["N", 0.1687, 0.6642, 0.0097], ["N", 0.3293, 0.9893, 0.0147], ["N", 0.1637, 0.1577, 0.0146], ["N", 0.3284, 0.4929, 0.0147], ["N", 0.4987, 0.837, 0.0155], ["N", 0.4974, 0.3278, 0.0152], ["N", 0.6571, 0.6555, 0.0125], ["N", 0.8246, 0.9834, 0.0098], ["N", 0.6689, 0.1648, 0.0133], ["N", 0.8346, 0.502, 0.0087], ["N", 0.9844, 0.8148, 0.016], ["N", 0.9953, 0.3286, 0.0138], ["Ga", 0.168, 0.6657, 0.0534], ["Ga", 0.3334, 0.9984, 0.0556], ["Ga", 0.1662, 0.1657, 0.0556], ["Ga", 0.3335, 0.4999, 0.0552], ["Ga", 0.5004, 0.8335, 0.0554], ["Ga", 0.4988, 0.3339, 0.056], ["Ga", 0.6661, 0.6659, 0.0538], ["Ga", 0.8309, 0.9965, 0.0533], ["Ga", 0.6672, 0.1648, 0.0554], ["Ga", 0.8364, 0.5036, 0.0539], ["Ga", 0.9976, 0.8308, 0.0561], ["Ga", 0.9991, 0.3332, 0.0546], ["N", 0.0, 0.5, 0.0683], ["N", 0.1667, 0.8333, 0.0683], ["N", 0.0, 0.0, 0.0683], ["N", 0.1667, 0.3333, 0.0683], ["N", 0.3333, 0.6667, 0.0683], ["N", 0.3333, 0.1667, 0.0683], ["N", 0.5, 0.5, 0.0683], ["N", 0.6667, 0.8333, 0.0683], ["N", 0.5, 0.0, 0.0683], ["N", 0.6667, 0.3333, 0.0683], ["N", 0.8333, 0.6667, 0.0683], ["N", 0.8333, 0.1667, 0.0683], ["Ga", 0.0, 0.5, 0.1097], ["Ga", 0.1667, 0.8333, 0.1097], ["Ga", 0.0, 0.0, 0.1097], ["Ga", 0.1667, 0.3333, 0.1097], ["Ga", 0.3333, 0.6667, 0.1097], ["Ga", 0.3333, 0.1667, 0.1097], ["Ga", 0.5, 0.5, 0.1097], ["Ga", 0.6667, 0.8333, 0.1097], ["Ga", 0.5, 0.0, 0.1097], ["Ga", 0.6667, 0.3333, 0.1097], ["Ga", 0.8333, 0.6667, 0.1097], ["Ga", 0.8333, 0.1667, 0.1097], ["N", 0.1667, 0.6667, 0.1232], ["N", 0.3333, 1.0, 0.1232], ["N", 0.1667, 0.1667, 0.1232], ["N", 0.3333, 0.5, 0.1232], ["N", 0.5, 0.8333, 0.1232], ["N", 0.5, 0.3333, 0.1232], ["N", 0.6667, 0.6667, 0.1232], ["N", 0.8333, 1.0, 0.1232], ["N", 0.6667, 0.1667, 0.1232], ["N", 0.8333, 0.5, 0.1232], ["N", 0.0, 0.8333, 0.1232], ["N", 1.0, 0.3333, 0.1232], ["Ga", 0.1667, 0.6667, 0.1645], ["Ga", 0.3333, 1.0, 0.1645], ["Ga", 0.1667, 0.1667, 0.1645], ["Ga", 0.3333, 0.5, 0.1645], ["Ga", 0.5, 0.8333, 0.1645], ["Ga", 0.5, 0.3333, 0.1645], ["Ga", 0.6667, 0.6667, 0.1645], ["Ga", 0.8333, 1.0, 0.1645], ["Ga", 0.6667, 0.1667, 0.1645], ["Ga", 0.8333, 0.5, 0.1645], ["Ga", 0.0, 0.8333, 0.1645], ["Ga", 1.0, 0.3333, 0.1645], ["N", 0.0, 0.5, 0.178], ["N", 0.1667, 0.8333, 0.178], ["N", 0.0, 0.0, 0.178], ["N", 0.1667, 0.3333, 0.178], ["N", 0.3333, 0.6667, 0.178], ["N", 0.3333, 0.1667, 0.178], ["N", 0.5, 0.5, 0.178], ["N", 0.6667, 0.8333, 0.178], ["N", 0.5, 0.0, 0.178], ["N", 0.6667, 0.3333, 0.178], ["N", 0.8333, 0.6667, 0.178], ["N", 0.8333, 0.1667, 0.178], ["Ga", 0.0, 0.5, 0.2193], ["Ga", 0.1667, 0.8333, 0.2193], ["Ga", 0.0, 0.0, 0.2193], ["Ga", 0.1667, 0.3333, 0.2193], ["Ga", 0.3333, 0.6667, 0.2193], ["Ga", 0.3333, 0.1667, 0.2193], ["Ga", 0.5, 0.5, 0.2193], ["Ga", 0.6667, 0.8333, 0.2193], ["Ga", 0.5, 0.0, 0.2193], ["Ga", 0.6667, 0.3333, 0.2193], ["Ga", 0.8333, 0.6667, 0.2193], ["Ga", 0.8333, 0.1667, 0.2193], ["N", 0.1667, 0.6667, 0.2329], ["N", 0.3333, 1.0, 0.2329], ["N", 0.1667, 0.1667, 0.2329], ["N", 0.3333, 0.5, 0.2329], ["N", 0.5, 0.8333, 0.2329], ["N", 0.5, 0.3333, 0.2329], ["N", 0.6667, 0.6667, 0.2329], ["N", 0.8333, 1.0, 0.2329], ["N", 0.6667, 0.1667, 0.2329], ["N", 0.8333, 0.5, 0.2329], ["N", 0.0, 0.8333, 0.2329], ["N", 1.0, 0.3333, 0.2329], ["H", 0.3333, 1.0, 0.2544], ["H", 0.1667, 0.1667, 0.2544], ["H", 0.3333, 0.5, 0.2544], ["H", 0.5, 0.8333, 0.2544], ["H", 0.6667, 0.6667, 0.2544], ["H", 0.6667, 0.1667, 0.2544], ["H", 0.8333, 0.5, 0.2544], ["H", 0.0, 0.8333, 0.2544], ["H", 1.0, 0.3333, 0.2544], ["N", 0.4751, 0.6948, 0.9689], ["O", 0.0383, 0.2484, 0.9164], ["Si", 0.6619, 0.3683, 0.7895], ["Si", 0.0459, 0.0646, 0.6933], ["O", 0.183, 0.1388, 0.8293], ["Si", 0.0316, 0.1165, 0.8176], ["Si", 0.0443, 0.8141, 0.6566], ["O", 0.2864, 0.8208, 0.7709], ["N", 0.4308, 0.6637, 0.8594], ["O", 0.8593, 0.2129, 0.7926], ["N", 0.6847, 0.8591, 0.7028], ["Si", 0.7686, 0.0763, 0.8128], ["O", 0.3951, 0.4175, 0.7675], ["Si", 0.856, 0.6029, 0.6969], ["N", 0.5336, 0.2557, 0.9249], ["Si", 0.3955, 0.2727, 0.7605], ["Si", 0.459, 0.6644, 0.8956], ["Si", 0.3686, 0.0173, 0.6375], ["O", 0.8692, 0.1766, 0.9605], ["N", 0.704, 0.5018, 0.7168], ["O", 0.0689, 0.722, 0.8062], ["O", 0.8324, 0.4753, 0.6749], ["N", 0.042, 0.8587, 0.8518], ["N", 0.2191, 0.4475, 0.636], ["O", 0.2414, 0.7027, 0.7214], ["O", 0.0271, 0.6957, 0.9543], ["Si", 0.2377, 0.0574, 0.911], ["O", 0.103, 0.9452, 0.9718], ["Si", 0.4198, 0.2942, 0.9439], ["O", 0.4951, 0.2585, 0.7825], ["Si", 0.955, 0.7187, 0.8286], ["Si", 0.5967, 0.5365, 0.6951], ["Si", 0.367, 0.2635, 0.6971], ["N", 0.9462, 0.5643, 0.7274], ["N", 0.3981, 0.1797, 0.6321], ["O", 0.4549, 0.4434, 0.6264], ["N", 0.2701, 0.8152, 0.8712], ["N", 0.0788, 0.9139, 0.9164], ["Si", 0.7633, 0.1758, 0.7635], ["Si", 0.6661, 0.7661, 0.6716], ["N", 0.143, 0.5238, 0.8566], ["Si", 0.9824, 0.4962, 0.8674], ["O", 0.2444, 0.1352, 0.7628], ["O", 0.7863, 0.1024, 0.8919], ["O", 0.0299, 0.0467, 0.729], ["O", 0.3479, 0.9831, 0.9205], ["N", 0.6486, 0.9908, 0.7875], ["Si", 0.0883, 0.6269, 0.7062], ["O", 0.7929, 0.1398, 0.6292], ["N", 0.2516, 0.0598, 0.8758], ["N", 0.9753, 0.4716, 0.6311], ["O", 0.2851, 0.9504, 0.8224], ["O", 0.2131, 0.6998, 0.9249], ["Si", 0.7697, 0.044, 0.7036], ["N", 0.9181, 0.6881, 0.6326], ["N", 0.2783, 0.2272, 0.9202], ["N", 0.3796, 0.1566, 0.9652], ["O", 0.4517, 0.68, 0.6202], ["Si", 0.8384, 0.5885, 0.8856], ["Si", 0.4702, 0.1034, 0.9451], ["O", 0.0176, 0.9382, 0.6698], ["N", 0.838, 0.7401, 0.8945], ["N", 0.785, 0.1184, 0.7339], ["O", 0.573, 0.5444, 0.8406], ["O", 0.1539, 0.3121, 0.9642], ["O", 0.4557, 0.8078, 0.9051], ["N", 0.0218, 0.4595, 0.9547], ["Si", 0.321, 0.8268, 0.9058], ["O", 0.9817, 0.0338, 0.8814], ["N", 0.2244, 0.321, 0.8697], ["O", 0.6918, 0.0966, 0.8397], ["O", 0.6856, 0.8783, 0.6438], ["Si", 0.1795, 0.398, 0.8424], ["Si", 0.472, 0.5976, 0.8285], ["Si", 0.7869, 0.4765, 0.7441], ["Si", 0.006, 0.8305, 0.9482], ["O", 0.8271, 0.9451, 0.925], ["O", 0.1324, 0.2929, 0.7651], ["Si", 0.8475, 0.5111, 0.6422], ["Si", 0.0169, 0.3041, 0.9505], ["Si", 0.9878, 0.8877, 0.8839], ["N", 0.5029, 0.3724, 0.6772], ["N", 0.4745, 0.4487, 0.9592], ["N", 0.2096, 0.1897, 0.6876], ["N", 0.5777, 0.6985, 0.8014], ["Si", 0.2891, 0.6888, 0.8523], ["O", 0.7144, 0.7834, 0.7595], ["O", 0.4356, 0.2736, 0.7274], ["O", 0.2508, 0.5624, 0.7667], ["N", 0.2011, 0.8868, 0.6363], ["N", 0.0378, 0.7242, 0.6862], ["N", 0.7502, 0.672, 0.6796], ["O", 0.0087, 0.0507, 0.786], ["Si", 0.283, 0.2086, 0.8574], ["N", 0.5038, 0.9908, 0.6327], ["O", 0.5327, 0.0221, 0.9614], ["Si", 0.0971, 0.1304, 0.7582], ["Si", 0.2297, 0.34, 0.9054], ["N", 0.6855, 0.376, 0.8236], ["Si", 0.7426, 0.1801, 0.8685], ["N", 0.3327, 0.5119, 0.9155], ["Si", 0.219, 0.9233, 0.8541], ["N", 0.7415, 0.3221, 0.763], ["O", 0.5301, 0.5857, 0.7219], ["Si", 0.7137, 0.672, 0.7869], ["N", 0.9579, 0.5484, 0.9018], ["Si", 0.0971, 0.4732, 0.6516], ["Si", 0.2654, 0.4338, 0.779], ["N", 0.7203, 0.533, 0.7734], ["Si", 0.3151, 0.7144, 0.7513], ["N", 0.5045, 0.6171, 0.6703], ["Si", 0.4025, 0.5498, 0.6424], ["O", 0.8684, 0.0209, 0.8277], ["O", 0.881, 0.33, 0.8648], ["N", 0.4567, 0.2843, 0.8612], ["N", 0.8296, 0.7529, 0.9558], ["N", 0.9143, 0.5909, 0.8527], ["Si", 0.7604, 0.7718, 0.9243], ["O", 0.1123, 0.5189, 0.6838], ["O", 0.3097, 0.733, 0.8194], ["Si", 0.5198, 0.3471, 0.6425], ["N", 0.6815, 0.404, 0.6285], ["Si", 0.4623, 0.5808, 0.9438], ["Si", 0.607, 0.4206, 0.847], ["Si", 0.6015, 0.748, 0.7297], ["Si", 0.9044, 0.0795, 0.9046], ["Si", 0.0495, 0.5909, 0.9327], ["N", 0.4906, 0.7791, 0.7495], ["O", 0.054, 0.2716, 0.8254], ["O", 0.6729, 0.0668, 0.6794], ["Si", 0.596, 0.8286, 0.7786], ["N", 0.6783, 0.4518, 0.8817], ["N", 0.5879, 0.6734, 0.9175], ["O", 0.6056, 0.1694, 0.8821], ["N", 0.3066, 0.4693, 0.8161], ["Si", 0.6636, 0.0239, 0.6469], ["Si", 0.5617, 0.2848, 0.8896], ["O", 0.9189, 0.0945, 0.6864], ["O", 0.8378, 0.7354, 0.811], ["Si", 0.2378, 0.8112, 0.8029]]}, "structure_after_r2scan": {"lattice_angstrom": [[9.567, 5.524, 0.0], [-9.567, 5.524, 0.0], [0.0, 0.0, 47.364]], "sites_fractional": [["Ga", 0.0024, 0.5014, 0.5921], ["Ga", 0.1693, 0.8383, 0.596], ["Ga", 0.0028, 0.0073, 0.5874], ["Ga", 0.176, 0.3553, 0.5964], ["Ga", 0.345, 0.674, 0.5893], ["Ga", 0.3423, 0.1744, 0.5931], ["Ga", 0.5017, 0.5011, 0.5884], ["Ga", 0.6525, 0.8245, 0.5978], ["Ga", 0.5083, 0.0079, 0.5915], ["Ga", 0.6731, 0.3459, 0.5914], ["Ga", 0.8477, 0.6766, 0.5955], ["Ga", 0.8323, 0.17, 0.5925], ["N", 0.1731, 0.673, 0.5807], ["N", 0.3357, 0.0033, 0.5794], ["N", 0.1724, 0.1792, 0.5826], ["N", 0.3348, 0.5015, 0.5762], ["N", 0.51, 0.8457, 0.5773], ["N", 0.5023, 0.3357, 0.5766], ["N", 0.6746, 0.6727, 0.5816], ["N", 0.8291, 0.9964, 0.5808], ["N", 0.6705, 0.1768, 0.5782], ["N", 0.8427, 0.5109, 0.5776], ["N", 0.0092, 0.8438, 0.579], ["N", 0.004, 0.3333, 0.5796], ["Ga", 0.1672, 0.668, 0.5384], ["Ga", 0.3334, 0.9997, 0.5382], ["Ga", 0.1695, 0.1709, 0.5383], ["Ga", 0.3324, 0.4991, 0.5364], ["Ga", 0.5025, 0.8357, 0.537], ["Ga", 0.5006, 0.333, 0.5366], ["Ga", 0.6695, 0.6693, 0.5388], ["Ga", 0.8303, 0.9987, 0.5382], ["Ga", 0.6667, 0.1682, 0.5375], ["Ga", 0.8343, 0.5014, 0.5375], ["Ga", 0.0012, 0.8328, 0.5376], ["Ga", 0.001, 0.3332, 0.5382], ["N", 0.0, 0.5, 0.524], ["N", 0.1667, 0.8333, 0.524], ["N", 0.0, 0.0, 0.524], ["N", 0.1667, 0.3333, 0.524], ["N", 0.3333, 0.6667, 0.524], ["N", 0.3333, 0.1667, 0.524], ["N", 0.5, 0.5, 0.524], ["N", 0.6667, 0.8333, 0.524], ["N", 0.5, 0.0, 0.524], ["N", 0.6667, 0.3333, 0.524], ["N", 0.8333, 0.6667, 0.524], ["N", 0.8333, 0.1667, 0.524], ["Ga", 0.0, 0.5, 0.4827], ["Ga", 0.1667, 0.8333, 0.4827], ["Ga", 0.0, 0.0, 0.4827], ["Ga", 0.1667, 0.3333, 0.4827], ["Ga", 0.3333, 0.6667, 0.4827], ["Ga", 0.3333, 0.1667, 0.4827], ["Ga", 0.5, 0.5, 0.4827], ["Ga", 0.6667, 0.8333, 0.4827], ["Ga", 0.5, 0.0, 0.4827], ["Ga", 0.6667, 0.3333, 0.4827], ["Ga", 0.8333, 0.6667, 0.4827], ["Ga", 0.8333, 0.1667, 0.4827], ["N", 0.1667, 0.6667, 0.4692], ["N", 0.3333, 1.0, 0.4692], ["N", 0.1667, 0.1667, 0.4692], ["N", 0.3333, 0.5, 0.4692], ["N", 0.5, 0.8333, 0.4692], ["N", 0.5, 0.3333, 0.4692], ["N", 0.6667, 0.6667, 0.4692], ["N", 0.8333, 1.0, 0.4692], ["N", 0.6667, 0.1667, 0.4692], ["N", 0.8333, 0.5, 0.4692], ["N", 0.0, 0.8333, 0.4692], ["N", 1.0, 0.3333, 0.4692], ["Ga", 0.1667, 0.6667, 0.4279], ["Ga", 0.3333, 1.0, 0.4279], ["Ga", 0.1667, 0.1667, 0.4279], ["Ga", 0.3333, 0.5, 0.4279], ["Ga", 0.5, 0.8333, 0.4279], ["Ga", 0.5, 0.3333, 0.4279], ["Ga", 0.6667, 0.6667, 0.4279], ["Ga", 0.8333, 1.0, 0.4279], ["Ga", 0.6667, 0.1667, 0.4279], ["Ga", 0.8333, 0.5, 0.4279], ["Ga", 0.0, 0.8333, 0.4279], ["Ga", 1.0, 0.3333, 0.4279], ["N", 0.0, 0.5, 0.4144], ["N", 0.1667, 0.8333, 0.4144], ["N", 0.0, 0.0, 0.4144], ["N", 0.1667, 0.3333, 0.4144], ["N", 0.3333, 0.6667, 0.4144], ["N", 0.3333, 0.1667, 0.4144], ["N", 0.5, 0.5, 0.4144], ["N", 0.6667, 0.8333, 0.4144], ["N", 0.5, 0.0, 0.4144], ["N", 0.6667, 0.3333, 0.4144], ["N", 0.8333, 0.6667, 0.4144], ["N", 0.8333, 0.1667, 0.4144], ["Ga", 0.0, 0.5, 0.373], ["Ga", 0.1667, 0.8333, 0.373], ["Ga", 0.0, 0.0, 0.373], ["Ga", 0.1667, 0.3333, 0.373], ["Ga", 0.3333, 0.6667, 0.373], ["Ga", 0.3333, 0.1667, 0.373], ["Ga", 0.5, 0.5, 0.373], ["Ga", 0.6667, 0.8333, 0.373], ["Ga", 0.5, 0.0, 0.373], ["Ga", 0.6667, 0.3333, 0.373], ["Ga", 0.8333, 0.6667, 0.373], ["Ga", 0.8333, 0.1667, 0.373], ["N", 0.1667, 0.6667, 0.3595], ["N", 0.3333, 1.0, 0.3595], ["N", 0.1667, 0.1667, 0.3595], ["N", 0.3333, 0.5, 0.3595], ["N", 0.5, 0.8333, 0.3595], ["N", 0.5, 0.3333, 0.3595], ["N", 0.6667, 0.6667, 0.3595], ["N", 0.8333, 1.0, 0.3595], ["N", 0.6667, 0.1667, 0.3595], ["N", 0.8333, 0.5, 0.3595], ["N", 0.0, 0.8333, 0.3595], ["N", 1.0, 0.3333, 0.3595], ["H", 0.3333, 1.0, 0.338], ["H", 0.1667, 0.1667, 0.338], ["H", 0.3333, 0.5, 0.338], ["H", 0.5, 0.8333, 0.338], ["H", 0.6667, 0.6667, 0.338], ["H", 0.6667, 0.1667, 0.338], ["H", 0.8333, 0.5, 0.338], ["H", 0.0, 0.8333, 0.338], ["H", 1.0, 0.3333, 0.338], ["Ga", 0.0008, 0.4927, 0.9962], ["Ga", 0.1544, 0.8204, 0.0023], ["Ga", 0.9987, 0.994, 0.001], ["Ga", 0.1637, 0.3289, 0.0029], ["Ga", 0.3456, 0.6655, 0.9987], ["Ga", 0.3248, 0.1541, 0.002], ["Ga", 0.4894, 0.489, 0.9989], ["Ga", 0.6342, 0.8079, 0.996], ["Ga", 0.4977, 0.9978, 0.0002], ["Ga", 0.663, 0.3317, 0.0059], ["Ga", 0.8219, 0.6716, 0.9943], ["Ga", 0.8312, 0.1602, 0.999], ["N", 0.1683, 0.6589, 0.0111], ["N", 0.3246, 0.9861, 0.0139], ["N", 0.163, 0.1614, 0.015], ["N", 0.3292, 0.4936, 0.0149], ["N", 0.4974, 0.8386, 0.0156], ["N", 0.4951, 0.327, 0.0151], ["N", 0.6581, 0.6572, 0.0123], ["N", 0.8222, 0.9858, 0.0102], ["N", 0.6666, 0.1655, 0.0134], ["N", 0.8336, 0.5035, 0.0091], ["N", 0.989, 0.82, 0.0143], ["N", 0.9935, 0.3289, 0.0143], ["Ga", 0.1681, 0.6649, 0.0537], ["Ga", 0.3327, 0.9978, 0.0551], ["Ga", 0.1662, 0.1664, 0.0555], ["Ga", 0.3334, 0.4997, 0.0551], ["Ga", 0.5004, 0.834, 0.0553], ["Ga", 0.4985, 0.3338, 0.0557], ["Ga", 0.6662, 0.666, 0.0535], ["Ga", 0.8305, 0.9969, 0.0531], ["Ga", 0.667, 0.1651, 0.0551], ["Ga", 0.8359, 0.5037, 0.0536], ["Ga", 0.9978, 0.8312, 0.055], ["Ga", 0.999, 0.3332, 0.0548], ["N", 0.0, 0.5, 0.0683], ["N", 0.1667, 0.8333, 0.0683], ["N", 0.0, 0.0, 0.0683], ["N", 0.1667, 0.3333, 0.0683], ["N", 0.3333, 0.6667, 0.0683], ["N", 0.3333, 0.1667, 0.0683], ["N", 0.5, 0.5, 0.0683], ["N", 0.6667, 0.8333, 0.0683], ["N", 0.5, 0.0, 0.0683], ["N", 0.6667, 0.3333, 0.0683], ["N", 0.8333, 0.6667, 0.0683], ["N", 0.8333, 0.1667, 0.0683], ["Ga", 0.0, 0.5, 0.1097], ["Ga", 0.1667, 0.8333, 0.1097], ["Ga", 0.0, 0.0, 0.1097], ["Ga", 0.1667, 0.3333, 0.1097], ["Ga", 0.3333, 0.6667, 0.1097], ["Ga", 0.3333, 0.1667, 0.1097], ["Ga", 0.5, 0.5, 0.1097], ["Ga", 0.6667, 0.8333, 0.1097], ["Ga", 0.5, 0.0, 0.1097], ["Ga", 0.6667, 0.3333, 0.1097], ["Ga", 0.8333, 0.6667, 0.1097], ["Ga", 0.8333, 0.1667, 0.1097], ["N", 0.1667, 0.6667, 0.1232], ["N", 0.3333, 1.0, 0.1232], ["N", 0.1667, 0.1667, 0.1232], ["N", 0.3333, 0.5, 0.1232], ["N", 0.5, 0.8333, 0.1232], ["N", 0.5, 0.3333, 0.1232], ["N", 0.6667, 0.6667, 0.1232], ["N", 0.8333, 1.0, 0.1232], ["N", 0.6667, 0.1667, 0.1232], ["N", 0.8333, 0.5, 0.1232], ["N", 0.0, 0.8333, 0.1232], ["N", 1.0, 0.3333, 0.1232], ["Ga", 0.1667, 0.6667, 0.1645], ["Ga", 0.3333, 1.0, 0.1645], ["Ga", 0.1667, 0.1667, 0.1645], ["Ga", 0.3333, 0.5, 0.1645], ["Ga", 0.5, 0.8333, 0.1645], ["Ga", 0.5, 0.3333, 0.1645], ["Ga", 0.6667, 0.6667, 0.1645], ["Ga", 0.8333, 1.0, 0.1645], ["Ga", 0.6667, 0.1667, 0.1645], ["Ga", 0.8333, 0.5, 0.1645], ["Ga", 0.0, 0.8333, 0.1645], ["Ga", 1.0, 0.3333, 0.1645], ["N", 0.0, 0.5, 0.178], ["N", 0.1667, 0.8333, 0.178], ["N", 0.0, 0.0, 0.178], ["N", 0.1667, 0.3333, 0.178], ["N", 0.3333, 0.6667, 0.178], ["N", 0.3333, 0.1667, 0.178], ["N", 0.5, 0.5, 0.178], ["N", 0.6667, 0.8333, 0.178], ["N", 0.5, 0.0, 0.178], ["N", 0.6667, 0.3333, 0.178], ["N", 0.8333, 0.6667, 0.178], ["N", 0.8333, 0.1667, 0.178], ["Ga", 0.0, 0.5, 0.2193], ["Ga", 0.1667, 0.8333, 0.2193], ["Ga", 0.0, 0.0, 0.2193], ["Ga", 0.1667, 0.3333, 0.2193], ["Ga", 0.3333, 0.6667, 0.2193], ["Ga", 0.3333, 0.1667, 0.2193], ["Ga", 0.5, 0.5, 0.2193], ["Ga", 0.6667, 0.8333, 0.2193], ["Ga", 0.5, 0.0, 0.2193], ["Ga", 0.6667, 0.3333, 0.2193], ["Ga", 0.8333, 0.6667, 0.2193], ["Ga", 0.8333, 0.1667, 0.2193], ["N", 0.1667, 0.6667, 0.2329], ["N", 0.3333, 1.0, 0.2329], ["N", 0.1667, 0.1667, 0.2329], ["N", 0.3333, 0.5, 0.2329], ["N", 0.5, 0.8333, 0.2329], ["N", 0.5, 0.3333, 0.2329], ["N", 0.6667, 0.6667, 0.2329], ["N", 0.8333, 1.0, 0.2329], ["N", 0.6667, 0.1667, 0.2329], ["N", 0.8333, 0.5, 0.2329], ["N", 0.0, 0.8333, 0.2329], ["N", 1.0, 0.3333, 0.2329], ["H", 0.3333, 1.0, 0.2544], ["H", 0.1667, 0.1667, 0.2544], ["H", 0.3333, 0.5, 0.2544], ["H", 0.5, 0.8333, 0.2544], ["H", 0.6667, 0.6667, 0.2544], ["H", 0.6667, 0.1667, 0.2544], ["H", 0.8333, 0.5, 0.2544], ["H", 0.0, 0.8333, 0.2544], ["H", 1.0, 0.3333, 0.2544], ["N", 0.4756, 0.6969, 0.9693], ["O", 0.0341, 0.2556, 0.917], ["Si", 0.6614, 0.3732, 0.7903], ["Si", 0.0447, 0.0677, 0.6935], ["O", 0.1816, 0.1472, 0.8293], ["Si", 0.0288, 0.1231, 0.8179], ["Si", 0.0424, 0.8156, 0.6572], ["O", 0.2843, 0.8257, 0.7707], ["N", 0.43, 0.6703, 0.8594], ["O", 0.8595, 0.2154, 0.7925], ["N", 0.6839, 0.8604, 0.703], ["Si", 0.7677, 0.0816, 0.8133], ["O", 0.3938, 0.4235, 0.7686], ["Si", 0.8542, 0.601, 0.6975], ["N", 0.5286, 0.2588, 0.925], ["Si", 0.3934, 0.2786, 0.7616], ["Si", 0.4571, 0.6702, 0.8955], ["Si", 0.3681, 0.0194, 0.6387], ["O", 0.8665, 0.1889, 0.9608], ["N", 0.7045, 0.5024, 0.7172], ["O", 0.0667, 0.7265, 0.8063], ["O", 0.8315, 0.4747, 0.6751], ["N", 0.0404, 0.8662, 0.8513], ["N", 0.2172, 0.4504, 0.6357], ["O", 0.242, 0.7074, 0.7213], ["O", 0.0545, 0.7305, 0.9581], ["Si", 0.2338, 0.0616, 0.9103], ["O", 0.0768, 0.9813, 0.9677], ["Si", 0.4139, 0.2951, 0.9437], ["O", 0.4943, 0.2642, 0.7832], ["Si", 0.9529, 0.7231, 0.8288], ["Si", 0.5984, 0.5364, 0.6967], ["Si", 0.362, 0.2659, 0.6976], ["N", 0.9454, 0.565, 0.7276], ["N", 0.4005, 0.1821, 0.6322], ["O", 0.4538, 0.4455, 0.6268], ["N", 0.2689, 0.8218, 0.8711], ["N", 0.0783, 0.9135, 0.9153], ["Si", 0.7606, 0.179, 0.7639], ["Si", 0.6618, 0.7634, 0.6723], ["N", 0.1426, 0.5311, 0.8576], ["Si", 0.9846, 0.5071, 0.8693], ["O", 0.2426, 0.1408, 0.7641], ["O", 0.7817, 0.1019, 0.8924], ["O", 0.0328, 0.0535, 0.7291], ["O", 0.3468, 0.9879, 0.9202], ["N", 0.6458, 0.9945, 0.7883], ["Si", 0.0875, 0.6292, 0.7069], ["O", 0.7909, 0.1394, 0.6294], ["N", 0.2509, 0.066, 0.8754], ["N", 0.973, 0.4717, 0.6312], ["O", 0.2837, 0.9565, 0.822], ["O", 0.2169, 0.7078, 0.9257], ["Si", 0.7678, 0.0452, 0.7041], ["N", 0.919, 0.6898, 0.6326], ["N", 0.2724, 0.2302, 0.9204], ["N", 0.3749, 0.157, 0.9651], ["O", 0.4525, 0.6794, 0.6196], ["Si", 0.8368, 0.5969, 0.8859], ["Si", 0.467, 0.1063, 0.9446], ["O", 0.0155, 0.9392, 0.6704], ["N", 0.8337, 0.7484, 0.8933], ["N", 0.7824, 0.1199, 0.7343], ["O", 0.5706, 0.549, 0.8409], ["O", 0.1509, 0.3247, 0.9645], ["O", 0.4554, 0.8144, 0.9052], ["N", 0.0197, 0.4725, 0.9556], ["Si", 0.3205, 0.833, 0.9054], ["O", 0.9824, 0.0414, 0.8825], ["N", 0.2224, 0.3264, 0.87], ["O", 0.698, 0.1117, 0.8401], ["O", 0.6842, 0.878, 0.6437], ["Si", 0.1763, 0.4037, 0.8429], ["Si", 0.4698, 0.6021, 0.8287], ["Si", 0.7853, 0.4794, 0.7449], ["Si", 0.0048, 0.8458, 0.9479], ["O", 0.8283, 0.9491, 0.9264], ["O", 0.1313, 0.2996, 0.7653], ["Si", 0.8463, 0.513, 0.6427], ["Si", 0.0143, 0.3155, 0.9503], ["Si", 0.9859, 0.8934, 0.8832], ["N", 0.4994, 0.3744, 0.6779], ["N", 0.4703, 0.4502, 0.9592], ["N", 0.2071, 0.1928, 0.6861], ["N", 0.5755, 0.7026, 0.8017], ["Si", 0.2883, 0.6954, 0.8522], ["O", 0.7126, 0.7878, 0.7599], ["O", 0.4281, 0.2792, 0.7281], ["O", 0.2495, 0.5684, 0.7669], ["N", 0.1995, 0.8908, 0.6362], ["N", 0.0364, 0.7241, 0.6862], ["N", 0.7454, 0.6691, 0.6792], ["O", 0.0061, 0.057, 0.7863], ["Si", 0.2823, 0.2156, 0.8572], ["N", 0.5019, 0.9906, 0.633], ["O", 0.5298, 0.0258, 0.9613], ["Si", 0.0963, 0.137, 0.7586], ["Si", 0.2278, 0.3454, 0.9054], ["N", 0.6875, 0.3831, 0.8243], ["Si", 0.7447, 0.1885, 0.8696], ["N", 0.3313, 0.5172, 0.9157], ["Si", 0.2171, 0.9295, 0.8536], ["N", 0.7395, 0.3252, 0.7637], ["O", 0.5296, 0.5883, 0.7223], ["Si", 0.7115, 0.6753, 0.7872], ["N", 0.9603, 0.5674, 0.9038], ["Si", 0.0946, 0.474, 0.652], ["Si", 0.2637, 0.44, 0.7796], ["N", 0.7184, 0.5368, 0.7738], ["Si", 0.3152, 0.7202, 0.7514], ["N", 0.4976, 0.6208, 0.6708], ["Si", 0.4006, 0.552, 0.6428], ["O", 0.8665, 0.0251, 0.8282], ["O", 0.884, 0.3396, 0.8691], ["N", 0.4556, 0.291, 0.8617], ["N", 0.8269, 0.7418, 0.9539], ["N", 0.9157, 0.5985, 0.8537], ["Si", 0.7582, 0.7745, 0.9235], ["O", 0.1118, 0.5215, 0.6839], ["O", 0.3068, 0.7381, 0.8193], ["Si", 0.519, 0.3503, 0.6433], ["N", 0.6801, 0.4078, 0.6287], ["Si", 0.4605, 0.5837, 0.9434], ["Si", 0.6062, 0.4262, 0.8471], ["Si", 0.6003, 0.7507, 0.7302], ["Si", 0.9019, 0.0834, 0.9054], ["Si", 0.0539, 0.61, 0.9345], ["N", 0.4903, 0.7846, 0.7496], ["O", 0.0487, 0.2766, 0.8266], ["O", 0.6704, 0.0668, 0.6797], ["Si", 0.5948, 0.8331, 0.779], ["N", 0.6775, 0.4585, 0.8822], ["N", 0.5853, 0.6784, 0.9175], ["O", 0.6066, 0.1763, 0.8831], ["N", 0.3031, 0.4752, 0.8167], ["Si", 0.662, 0.0234, 0.6474], ["Si", 0.5612, 0.2914, 0.8897], ["O", 0.9169, 0.0967, 0.6867], ["O", 0.8351, 0.7396, 0.8114], ["Si", 0.2355, 0.8164, 0.8028]]}, "definitions": "The barrier for holes is the channel's valence edge less the insulator's, and that for electrons is the insulator's conduction edge less the channel's. By our own rule, the glass's valence edge passes over one filled level for every 20 anions, which in oxides usually puts it 0.2 to 0.7 eV under the highest, and with nitrogen can put it further. Its conduction edge passes over up to as many empty levels that are spread over fewer than ten atoms.", "run_times": ["r²SCAN and HSE06 on the channel's crystal (4 atoms): 11 s on 16 vCPUs (Intel Xeon).", "melt, quench and vibrations of the glass with PET-MAD, 6 runs (125 atoms): 1,807 to 3,124 s each on 4 vCPUs (AMD EPYC).", "r²SCAN relaxation of the glass in the DFT code, 5 runs (125 atoms): 89 to 434 s each on 16 vCPUs (AMD EPYC).", "levels of the glass in the DFT code, once with HSE06 and twice with dielectric-dependent PBE0, 5 runs (125 atoms): 281 to 481 s each on 16 vCPUs (AMD EPYC, Intel Xeon).", "r²SCAN relaxation of the glass in the DFT code, with no result: 279 s on 16 vCPUs (AMD EPYC).", "melt and quench of the insulator on the channel with PET-MAD, 10 runs (308 atoms): 1,263 to 2,426 s each on 16 vCPUs (AMD EPYC).", "r²SCAN relaxation of the stack in the DFT code, 10 runs (398 atoms): 391 to 1,779 s each on 16 vCPUs (AMD EPYC, Intel Xeon)."]}